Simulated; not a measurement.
{"material": "amorphous Hf₅₄Mg₃₈Sr₈ oxynitride with 6% N", "nominal_atomic_percent": {"Hf": 21.64, "Mg": 15.23, "N": 3.6, "O": 56.33, "Sr": 3.21}, "how_its_cells_were_made": "The learned potential PET-MAD-S 1.6 cooled 6 melts of about 101 atoms (starting temperature 4300 to 4500 K) at 94 to 99 K/ps, with its pressure corrected to DFT's, to 45% of their starting temperature, and then to 300 K in a few ps. VASP, in r²SCAN+rVV10 without spin, then relaxed each glass's atoms and volume at 0 K. Springs kept the hot anions from pairing. So fast a quench leaves more disorder than a real glass has, and the composition may really crystallise or unmix.", "cell": "Number 5 of 6. One cell's values scatter about the glass's.", "atoms_in_the_cell": {"Hf": 22, "Mg": 16, "N": 4, "O": 57, "Sr": 3}, "structure": {"method": "A learned potential's quench, last relaxed in r²SCAN+rVV10 by our DFT code.", "cubic_cell_side_angstrom": 10.899, "positions_angstrom": {"Hf": [[6.08, 6.97, 4.36], [7.65, 9.1, 7.12], [2.69, 2.35, 3.23], [0.34, 5.77, 3.41], [1.39, 8.24, 5.48], [8.21, 0.3, 1.98], [2.14, 5.71, 8.29], [10.43, 3.95, 7.15], [9.36, 9.49, 10.52], [3.5, 9.84, 2.71], [7.47, 6.89, 0.54], [8.37, 1.37, 5.22], [7.35, 4.01, 6.31], [5.01, 1.59, 0.87], [3.34, 5.19, 4.8], [2.8, 2.64, 6.39], [9.02, 8.32, 3.24], [5.36, 4.51, 1.69], [0.51, 0.06, 4.16], [1.67, 9.36, 10.13], [4.52, 8.1, 7.37], [5.08, 4.75, 9.39]], "Mg": [[3.68, 10.84, 5.87], [5.59, 1.93, 4.2], [10.7, 7.45, 8.49], [7.9, 6.52, 8.51], [6.04, 10.01, 4.66], [10.7, 1.82, 1.09], [1.25, 7.99, 1.78], [8.14, 3.69, 2.62], [1.7, 2.5, 9.53], [9.22, 6.39, 5.89], [3.69, 0.19, 8.85], [10.49, 3.05, 3.83], [2.46, 4.52, 0.63], [3.95, 7.48, 10.59], [6.3, 8.97, 1.91], [5.92, 9.74, 10.11]], "N": [[2.62, 4.68, 6.62], [1.77, 9.4, 3.53], [8.29, 9.13, 1.35], [3.95, 3.15, 4.69]], "O": [[6.73, 5.81, 9.88], [5.55, 3.28, 10.7], [10.32, 7.39, 4.62], [9.13, 2.02, 2.33], [9.36, 0.53, 0.18], [1.18, 7.13, 7.11], [7.35, 5.77, 5.28], [8.23, 3.31, 4.54], [5.84, 8.07, 0.27], [8.7, 5.12, 7.41], [3.64, 3.28, 1.65], [3.0, 8.83, 0.94], [4.31, 5.64, 0.41], [1.47, 5.93, 1.63], [5.0, 5.54, 3.39], [2.03, 6.67, 4.29], [0.32, 9.35, 0.64], [4.06, 6.48, 8.65], [3.0, 9.1, 6.38], [7.31, 5.03, 1.42], [5.14, 0.67, 9.97], [3.91, 1.31, 7.32], [1.0, 2.56, 7.64], [7.21, 0.44, 3.84], [6.13, 2.64, 2.35], [8.83, 2.65, 7.15], [0.82, 3.2, 0.18], [7.7, 9.8, 9.16], [6.22, 10.89, 1.32], [7.5, 8.56, 4.96], [4.47, 0.23, 4.13], [5.6, 9.8, 6.61], [1.66, 4.05, 3.71], [2.95, 4.13, 9.5], [5.09, 8.69, 3.4], [9.09, 7.75, 7.35], [0.17, 5.17, 8.67], [10.53, 4.76, 5.37], [0.26, 9.86, 5.82], [9.04, 7.25, 10.15], [2.1, 1.18, 5.1], [10.36, 1.6, 5.17], [8.35, 0.03, 6.72], [0.82, 1.59, 2.77], [7.28, 7.26, 2.68], [6.54, 2.08, 5.92], [4.55, 6.79, 5.71], [5.95, 3.96, 7.79], [3.99, 9.15, 9.16], [9.97, 4.49, 2.58], [1.91, 0.44, 9.55], [10.24, 7.2, 2.14], [3.4, 0.77, 1.8], [1.71, 7.34, 9.76], [6.42, 7.64, 7.8], [9.6, 10.3, 3.37], [10.83, 9.36, 9.01]], "Sr": [[10.67, 0.43, 7.59], [6.65, 1.47, 8.22], [10.44, 5.29, 0.26]]}}, "density": {"method": "The volume that VASP's r²SCAN+rVV10 gave after the learned potential's quench.", "known_error": "It was 4% from the measured density (root mean square) in 45 oxide glasses and dense films.", "g_per_cm3": 7.11}, "thermal_conductivity": {"method": "Calculated by the harmonic theory of Allen and Feldman, in r²SCAN+rVV10 without spin, by our plane-wave PAW DFT code. That relaxed the cell's atoms again at its volume, to 0.003 eV/Å, and found its force constants by perturbation theory, at 500 eV and Γ. They were interpolated to 4×4×4 wavevectors, with the long-ranged forces of the Born charges. A mode's diffusivity sums its couplings to the others by the heat flux, and we gave that sum's delta function a Gaussian's standard deviation of 1.1 meV, which is four spacings of the lower half of the modes. The modes have Bose–Einstein statistics, and the structure is frozen at every temperature. Anharmonicity, the long free paths of sound waves, any electrons' heat and a film's interfaces are left out.", "known_error": "It usually reads low, and it failed its check on films. For about 55 bulk oxide glasses at room temperature, it gave a median 0.8 of the measured value, and 0.65 to 1.1 for eight in ten. About a quarter of those were measured as diffusivities, which we multiplied by our own heat capacities. For 19 oxide and nitride films the median was 0.8 too, but that range was 0.5 to 1.6, and it predicted the changes between one laboratory's films no better than assuming none. In–Zn and In–Ga–Zn oxides read 0.45 to 0.75, and no oxide of Hf or Zr could be checked. Other temperatures are nearly unchecked, and the cold values can be much lower still, as Si₃N₄'s was at 100 K.", "at_300_k_w_per_m_k": 0.77, "along_x_y_and_z_at_300_k_w_per_m_k": [0.726, 0.833, 0.752], "by_temperature_w_per_m_k": {"100 K": 0.369, "150 K": 0.519, "200 K": 0.632, "250 K": 0.713, "300 K": 0.77, "400 K": 0.841, "500 K": 0.88, "600 K": 0.904}}, "dielectric_response": {"method": "Perturbation theory in r²SCAN+rVV10 by our DFT code, on a shifted 2×2×2 mesh, with the ions' part from the harmonic modes at Γ. One soft mode can dominate that part in a cell.", "known_error": "These weren't themselves checked against measurements. In 356 oxide cells both constants were a median 2% above those of a method in VASP, whose static constant erred by about 25% against measured oxides. That one was 1.6 to 1.8 times too high for five of nine films with much La or Zr, and only 0.4 to 0.6 of the four highest measured constants, those of Nb₂O₅, SrTa₂O₆, LaLuO₃ and a bismuth borate.", "electronic_dielectric_constant": 3.88, "static_dielectric_constant": 16.4, "mean_born_charges_e": {"Hf": 4.69, "Mg": 2.09, "N": -2.91, "O": -2.33, "Sr": 2.6}}, "run_times": ["r²SCAN+rVV10 relaxation, perturbation theory with a field and Allen–Feldman sums in our DFT code (102 atoms): 744 s on 16 vCPUs (AMD EPYC)."]}